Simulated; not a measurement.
{"formula": "ZrTe5", "space_group": "Cm", "property": "orbital make-up of the electronic states", "method": {"name": "r²SCAN+rVV10, with Löwdin's projections of the states", "program": "our DFT code", "known_error": "In our tests on 61 crystals, our DFT code and VASP agreed within 0.05 eV on a centre and 1 point on a share nine times in ten, but another choice of orbitals often changes a share by 10 to 60% of itself, and typically moves a centre by 0.1 eV, or by 0.3 for an early metal's d and 0.7 for a metal's p."}, "notes": ["Our DFT code projects the states on free atoms' orbitals, made orthogonal by Löwdin's method, and our own script averages over energy, so counts and shares are approximate.", "A shell's centre is the mean energy of the middle 80% of its filled states, over all its element's atoms, and its marks are the means around their 10% and 90% points. Its count includes its share of the bonds, so a formally empty shell has one too.", "Energies are from the valence-band top, and states are counted down to −17 eV. A shell may have gaps between its marks, so its centre is a mean and needn't be a level. Weight in a distant band can pull a mark far out, and the centre too.", "The shares of the highest filled and the lowest empty state are means over any states that are degenerate with them. Those within 0.3 eV can differ, since a flatter band nearby can outweigh that state.", "The rest of the states lies in shells that aren't named, such as most elements' outer s, or in no orbital, as between the atoms. Most metals' empty p shells aren't projected on, so their neighbours' counts and shares take in part of that weight.", "These states are calculated without spin–orbit coupling, which would split Te 5p, and could mix or swap the make-up of the band edges.", "The remaining notes are on the crystal's structure and ground state.", "With spin–orbit coupling a gap in r²SCAN+rVV10 is usually too narrow, so it needn't be nearer the real one than the gap without."], "caution": "The crystal's structure or ground state is in some doubt; see the notes after the results.", "values": {"filled_shells": {"Zr 4d": {"electrons_per_atom": 3.0, "centre_eV": -2.53, "lower_mark_eV": null, "upper_mark_eV": -0.9}, "Te 5s": {"electrons_per_atom": 1.9, "centre_eV": -11.17, "lower_mark_eV": -13.0, "upper_mark_eV": -7.2}, "Te 5p": {"electrons_per_atom": 4.1, "centre_eV": -2.85, "lower_mark_eV": -5.7, "upper_mark_eV": -0.9}}, "shares_within_0.3_eV_of_the_valence_band_top_percent": {"Te 5p": 83, "Zr 4d": 9, "Te 5s": 5, "the rest": 2}, "shares_within_0.3_eV_of_the_conduction_band_bottom_percent": {"Te 5p": 69, "Zr 4d": 22, "Te 5s": 5, "the rest": 4}, "shares_of_the_highest_filled_state_percent": {"Te 5p": 84, "Zr 4d": 7, "Te 5s": 6, "the rest": 3}, "shares_of_the_lowest_empty_state_percent": {"Te 5p": 56, "Zr 4d": 30, "Te 5s": 10, "the rest": 4}}, "structure": {"cell": {"a": 13.897, "b": 3.998, "c": 8.904, "beta": 127.44}, "sites": [["Zr", "2a", 0, 0, 0], ["Te", "2a", 0.0572, 0, 0.7295], ["Te", "2a", 0.3664, 0, 0.681], ["Te", "2a", 0.5167, 0, 0.2618], ["Te", "2a", 0.6951, 0, 0.191], ["Te", "2a", 0.7523, 0, 0.9094]], "relaxed_in": "r²SCAN+rVV10", "starting_structure": "a calculated one from the Alexandria database"}, "ground_state": {"method": "r²SCAN+rVV10", "program": "our DFT code", "energy_above_hull_meV_per_atom": 41, "magnetic_order": "none"}, "notes_on_the_results": {"notes": ["Part of Zr 4d lies far down, among the s bands, which pull its lower mark down to −8.0 eV, so that isn't given as a value.", "The remaining notes are on the crystal's structure and ground state.", "The crystal lies 41 meV per atom above another structure of this formula, one from the Materials Project in space group Cmcm.", "In r²SCAN+rVV10, a gap as narrow as this crystal's is often half the real one, or less."]}, "run_times": {"this_property": ["Our DFT code, r²SCAN+rVV10 single point with density of states (6 atoms, 8×8×8 k-mesh, 15×15×15 k-mesh for the density of states): 90 s on 16 vCPUs (AMD EPYC)."]}}